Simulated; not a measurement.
{"formula": "Ta2Ir3B5", "space_group": "Imm2", "property": "orbital make-up of the electronic states", "method": {"name": "r²SCAN, with Löwdin's projections of the states", "program": "our DFT code", "known_error": "In our tests on 61 crystals, our DFT code and VASP agreed within 0.05 eV on a centre and 1 point on a share nine times in ten, but another choice of orbitals often changes a share by 10 to 60% of itself, and typically moves a centre by 0.1 eV, or by 0.3 for an early metal's d and 0.7 for a metal's p."}, "notes": ["Our DFT code projects the states on free atoms' orbitals, made orthogonal by Löwdin's method, and our own script averages over energy, so counts and shares are approximate.", "A shell's centre is the mean energy of the middle 80% of its filled states, over all its element's atoms, and its marks are the means around their 10% and 90% points. Its count includes its share of the bonds, so a formally empty shell has one too.", "Energies are from the Fermi level, and states are counted down to −12 eV, or −17 for Ta 5d and B 2p. A shell may have gaps between its marks, so its centre is a mean and needn't be a level. Weight in a distant band can pull a mark far out, and the centre too.", "Densities of states are of both spins, and are converged to about 5%, except beside narrow peaks and in dips. Those at the Fermi level are averaged over about 0.1 eV, so beside a steep edge they take in its tail.", "The rest of the states lies in shells that aren't named, such as most elements' outer s, or in no orbital, as between the atoms. Most metals' empty p shells aren't projected on, so their neighbours' counts and shares take in part of that weight.", "These states are calculated without spin–orbit coupling, which would split Ir 5d and Ta 5d."], "values": {"filled_shells": {"Ta 5d": {"electrons_per_atom": 3.9, "centre_eV": -3.67, "lower_mark_eV": -8.0, "upper_mark_eV": -0.9}, "Ir 5d": {"electrons_per_atom": 7.8, "centre_eV": -4.02, "lower_mark_eV": -6.8, "upper_mark_eV": -1.5}, "B 2p": {"electrons_per_atom": 2.5, "centre_eV": -4.84, "lower_mark_eV": -9.3, "upper_mark_eV": -1.5}}, "states_at_the_fermi_level_per_eV_per_atom": 0.25, "mean_states_per_eV_per_atom_in_ranges_from_the_fermi_level": {"−1.5 to 0 eV": 0.34, "−0.3 to 0 eV": 0.25, "0 to 0.3 eV": 0.28, "0 to 1.5 eV": 0.35}, "shares_at_the_fermi_level_percent": {"Ir 5d": 41, "Ta 5d": 32, "B 2p": 22, "the rest": 6}, "states_at_the_fermi_level_per_eV_per_atom_of_its_element": {"Ta 5d": 0.39, "Ir 5d": 0.34, "B 2p": 0.11}}, "structure": {"cell": {"a": 2.945, "b": 15.833, "c": 4.7}, "sites": [["Ta", "4d", 0, 0.3533, 0], ["Ir", "2a", 0, 0, 0.5031], ["Ir", "4d", 0, 0.0938, 1.0021], ["B", "2b", 0, 0.5, 0.659], ["B", "4d", 0, 0.2227, 0.197], ["B", "4d", 0, 0.2215, 0.8033]], "relaxed_in": "r²SCAN", "starting_structure": "a calculated one, made by putting other elements into a structure from the Materials Project or the Crystallography Open Database and relaxing it with the learned potential PET-OMat"}, "ground_state": {"method": "r²SCAN", "program": "our DFT code", "energy_above_hull_meV_per_atom": 55, "magnetic_order": "none"}, "notes_on_the_results": {"notes": ["Within 1.5 eV of the Fermi level the density of states, per eV and atom and averaged over about 0.1 eV, is highest (0.55) at the lower end of that range. Within 1.5 eV of the Fermi level it is lowest (0.25) at −0.15 eV."]}, "run_times": {"this_property": ["Our DFT code, r²SCAN single point with density of states (10 atoms, 12×12×12 k-mesh, 23×23×23 k-mesh for the density of states): 1.7 min on 16 vCPUs (AMD EPYC)."]}}